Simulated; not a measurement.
{"formula": "SrFeF5", "space_group": "Immm", "property": "electric field gradients and quadrupole couplings", "method": {"name": "r²SCAN+U (U = 2.5 eV on Fe)", "program": "dft", "known_error": "In our tests on 74 crystals, none a known magnet or with a U, 83 quadrupole couplings lay typically 10% from the measured ones, but small ones can be far off, and in four salts with nearly degenerate d orbitals Fe's Mössbauer splittings were mostly 1.6 to 3 times too large."}, "notes": ["The gradients are for atoms at rest. Vzz is the tensor's principal value of largest size. A coupling is the size of eQVzz/h, for the isotope's tabulated quadrupole moment Q (Stone, IAEA, INDC(NDS)-0833, 2021). A site's number counts its element's sites in the structure's order.", "The gradients are those of the magnetic state, whose order, uneven filling of the orbitals or slight distortion can give a site a gradient or an asymmetry that the structure's symmetry forbids. Where it makes a site's atoms differ, the largest is given. An NQR line leaves out the hyperfine field of that order, which would split it.", "The remaining notes are on the crystal's structure and ground state.", "In our tests on five chlorides and bromides, the gap in r²SCAN with a U was up to 1.5 eV too narrow. We have tested no fluoride, whose gap may be several eV too narrow.", "r²SCAN+U can choose the wrong magnetic order, or give one to a crystal that really has none."], "structure": {"cell": {"a": 3.977, "b": 6.771, "c": 8.512}, "sites": [["Sr", "2a", 0, 0, 0], ["Fe", "2c", 0.5, 0.5, 0], ["F", "2d", 0.5, 0, 0.5], ["F", "4h", 0, 0.2882, 0.5], ["F", "4i", 0, 0, 0.2782]], "relaxed_in": "r²SCAN+U (U = 2.5 eV on Fe)", "starting_structure": "a calculated one from the Open Quantum Materials Database"}, "values": {"sites": {"Sr": {"Vzz_1e21_V_per_m2": 7.9, "asymmetry": 0.11, "Vzz_axis": "along b", "isotope": "87Sr", "quadrupole_coupling_size_MHz": 58.2, "highest_NQR_line_MHz": 9.7}, "Fe": {"Vzz_1e21_V_per_m2": -6.08, "asymmetry": 0.69}, "F1": {"Vzz_1e21_V_per_m2": 11.4, "asymmetry": 0.32}, "F2": {"Vzz_1e21_V_per_m2": 6.09, "asymmetry": 0.56}, "F3": {"Vzz_1e21_V_per_m2": 7.31, "asymmetry": 0.01}}}, "ground_state": {"method": "r²SCAN+U", "program": "dft", "energy_above_hull_meV_per_atom": 45, "magnetic_order": "antiferromagnetic"}, "notes_on_the_results": {"notes": ["The remaining notes are on the crystal's structure and ground state.", "The crystal's relaxation began in space group C2/m with 7 atoms in the primitive cell, and ended within 0.03 Å of the higher symmetry of space group Immm.", "The crystal lies 45 meV per atom above another structure of this formula, a measured one (COD 1525539) in space group P2_1/c."]}, "run_times": {"this_property": ["r²SCAN+U single point with electric field gradients (14 atoms, 225 k-points, spin-polarised): 33 s on 16 vCPUs (AMD EPYC)."]}}